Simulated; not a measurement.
{"formula": "C6H18CaN2O7", "space_group": "C2/c", "property": "orbital make-up of the electronic states", "method": {"name": "r²SCAN+rVV10, with Löwdin's projections of the states", "program": "our DFT code", "known_error": "In our tests on 61 crystals, our DFT code and VASP agreed within 0.05 eV on a centre and 1 point on a share nine times in ten, but another choice of orbitals often changes a share by 10 to 60% of itself, and typically moves a centre by 0.1 eV, or by 0.3 for an early metal's d and 0.7 for a metal's p."}, "notes": ["Our DFT code projects the states on free atoms' orbitals, made orthogonal by Löwdin's method, and our own script averages over energy, so counts and shares are approximate.", "A shell's centre is the mean energy of the middle 80% of its filled states, over all its element's atoms, and its marks are the means around their 10% and 90% points. Its count includes its share of the bonds, so a formally empty shell has one too.", "What a shell has below the lowest energy that is counted, as in the 2s bands of N, O and F, is left out, so its count can be short.", "Energies are from the valence-band top, and states are counted down to −12 eV. A shell may have gaps between its marks, so its centre is a mean and needn't be a level. Weight in a distant band can pull a mark far out, and the centre too.", "The shares of the highest filled and the lowest empty state are means over any states that are degenerate with them. Those within 0.3 eV can differ, since a flatter band nearby can outweigh that state.", "The rest of the states lies in shells that aren't named, such as most elements' outer s, or in no orbital, as between the atoms. Most metals' empty p shells aren't projected on, so their neighbours' counts and shares take in part of that weight.", "The empty d shell of Ca is projected on for the shares, and not for the counts.", "The d shell of Ca is wide enough to take in part of the neighbours' states, so its weight in the filled states can be too high.", "The remaining notes are on the crystal's structure and ground state.", "In a crystal of molecules, the gap in r²SCAN+rVV10 was typically 35 to 45% narrower than by G₀W₀ in our tests."], "structure": {"cell": {"a": 13.879, "b": 6.384, "c": 13.573, "beta": 109.44}, "sites": [["Ca", "4e", 0, 0.2358, 0.25], ["C", "8f", 0.102, 0.0399, 0.605], ["C", "8f", 0.1367, 0.1765, 0.0825], ["C", "8f", 0.2472, 0.21, 0.1524], ["O", "4e", 0, 0.6015, 0.25], ["O", "8f", 0.0429, 0.0523, 0.6574], ["O", "8f", 0.1364, 0.1987, 0.5712], ["O", "8f", 0.1593, 0.2072, 0.3833], ["N", "8f", 0.0708, 0.3376, 0.1037], ["H", "8f", 0.0029, 0.3389, 0.0438], ["H", "8f", 0.0221, 0.3002, 0.7062], ["H", "8f", 0.1025, 0.4819, 0.1044], ["H", "8f", 0.1333, 0.1766, 0.0004], ["H", "8f", 0.1546, 0.1896, 0.4537], ["H", "8f", 0.2296, 0.2492, 0.3936], ["H", "8f", 0.202, 0.4045, 0.864], ["H", "8f", 0.2265, 0.1343, 0.8602], ["H", "8f", 0.2541, 0.1961, 0.2347]], "relaxed_in": "r²SCAN+rVV10", "starting_structure": "a measured one from the Crystallography Open Database"}, "values": {"filled_shells": {"C 2p": {"electrons_per_atom": 2.6, "centre_eV": -4.48, "lower_mark_eV": -8.0, "upper_mark_eV": -1.9}, "O 2p": {"electrons_per_atom": 4.9, "centre_eV": -3.16, "lower_mark_eV": -7.2, "upper_mark_eV": -0.6}, "N 2p": {"electrons_per_atom": 4.1, "centre_eV": -3.71, "lower_mark_eV": -7.0, "upper_mark_eV": -0.3}, "H 1s": {"electrons_per_atom": 0.5, "centre_eV": -5.2, "lower_mark_eV": -9.0, "upper_mark_eV": -2.2}}, "shares_within_0.3_eV_of_the_valence_band_top_percent": {"N 2p": 42, "O 2p": 32, "C 2p": 10, "H 1s": 8, "Ca 3d": 2, "the rest": 6}, "shares_within_0.3_eV_of_the_conduction_band_bottom_percent": {"C 2p": 49, "O 2p": 31, "H 1s": 9, "Ca 3d": 2, "N 2p": 1, "the rest": 9}, "shares_of_the_highest_filled_state_percent": {"N 2p": 39, "O 2p": 33, "C 2p": 13, "H 1s": 8, "Ca 3d": 1, "the rest": 7}, "shares_of_the_lowest_empty_state_percent": {"C 2p": 48, "O 2p": 30, "H 1s": 11, "Ca 3d": 2, "N 2p": 1, "the rest": 9}}, "ground_state": {"method": "r²SCAN+rVV10", "program": "our DFT code", "energy_above_hull_meV_per_atom": 62, "magnetic_order": "none"}, "run_times": {"this_property": ["Our DFT code, r²SCAN+rVV10 single point with density of states, 2 runs (68 atoms, 5×5×5 k-mesh, 10×10×10 k-mesh for the density of states): 6.3 to 6.5 min each on 16 vCPUs (Intel Xeon).", "Of these, the runs added for the analysis of the shells (methods run: r²SCAN+rVV10) used 1.7 vCPU-hours.", "Of these, the runs added for the analysis of the band edges (methods run: r²SCAN+rVV10) used 1.7 vCPU-hours.", "A calculation may also rest on runs that weren't added for it."]}}